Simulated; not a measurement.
{"formula": "K3Li2GaF9", "space_group": "P-3m1", "property": "magnetic ordering temperature, exchange couplings and magnons", "method": {"name": "r²SCAN linear response, with a classical Monte Carlo", "program": "The DFT code and UppASD 6.0.2"}, "notes": ["These values belong to the calculated collinear order, which may well not be the real one, and another order would have others.", "The spins are turned slightly, with all the electrons free to relax, and the energy is mapped on E = −Σ J e·e over pairs of unit vectors, so a positive J favours parallel spins.", "The Curie–Weiss temperature is much rougher than an ordering temperature, and can have the wrong sign where couplings compete.", "A coupling's neighbours are the number of such pairs that an atom of its first site has, on average.", "An element's sites are numbered as they come in the structure.", "The remaining notes are on the crystal's structure and ground state.", "r²SCAN can give a metal moments that are too large, or that the real one lacks, and can choose the wrong order."], "caution": "Some of these results are doubtful; see the notes after them.", "structure": {"cell": {"a": 5.533, "c": 7.03}, "sites": [["K", "1a", 0, 0, 0], ["K", "2d", "1/3", "2/3", 0.3252], ["Li", "2d", "1/3", "2/3", 0.8138], ["Ga", "1b", 0, 0, 0.5], ["F", "3e", 0.5, 0, 0], ["F", "6i", 0.1609, 0.8391, 0.6562]], "relaxed_in": "r²SCAN", "starting_structure": "a calculated one from the Alexandria database"}, "values": {"curie_temperature_K": 143, "mean_field_temperature_K": 356, "curie_weiss_temperature_K": 356, "model_keeps_the_order": true, "magnon_bandwidth_meV": 958, "spin_wave_stiffness_meV_Å2": 125, "exchange_stiffness_pJ_per_m": 0.27, "mean_spins_with_what_they_induce_μB": {"F1": 0.33}, "chief_couplings": [{"pair": "F1–F1", "distance_Å": 2.77, "neighbours": 4, "J_meV": 23.1}, {"pair": "F1–F1", "distance_Å": 4.79, "neighbours": 4, "J_meV": -4.0}, {"pair": "F1–F1", "distance_Å": 5.53, "neighbours": 4, "J_meV": 4.0}, {"pair": "F1–F1", "distance_Å": 5.53, "neighbours": 2, "J_meV": 1.0}, {"pair": "F1–F1", "distance_Å": 7.32, "neighbours": 8, "J_meV": -0.41}]}, "ground_state": {"method": "r²SCAN", "program": "dft", "energy_above_hull_meV_per_atom": 30, "magnetic_order": "ferromagnetic", "kind_of_order_is_decided_in_this_method": false}, "notes_on_the_results": {"notes": ["No d or f shell in it has a moment of over 0.25 μB, so the model takes the atoms with the largest moments for its spins. Such moments needn't act as rigid spins, so its temperatures may be far off.", "An oxide or a halide without a gap is often a false metal, whose couplings can be far from the real crystal's.", "In this calculation it is a metal.", "All of one atom's couplings add up to: F1 +92.1 meV. The model fades them out between 12 and 24 Å, and each sum is of the faded ones, though the chief couplings are given whole.", "In the model this order is stable against every small turn, so no spiral, canting or other order lies lower.", "In one direction its order has next to no stiffness, since its layers or chains are hardly coupled or since couplings cancel, and a lone layer or chain of such spins never quite orders. So the Monte Carlo's figure is only an estimate: the temperature at which the order spreads across the finite sample that was simulated, or across one of its layers. Whether and where the real crystal orders would depend on its anisotropy and on quantum fluctuations, which are left out.", "The magnons are from linear spin-wave theory without anisotropy. Their stiffness is the geometric mean of three principal values that run from 1.4 to 1200 meV Å². The higher magnons would be broadened by the electrons' spin flips. The model holds these small moments at a fixed size, so its magnons may be far off.", "The response is on a k-mesh of 486 points, with a smearing of 0.1 eV.", "Moments this small change their size as they turn, which the model leaves out, so the temperatures may be wrong by a factor of two or more.", "A metal's distant couplings converge slowly. In our test on 142 metals of up to 16 atoms, by the force theorem, a k-mesh 1.5 times as fine, with the couplings faded out by 36 Å, changed the mean-field temperature by a median 1%. It changed those stiffnesses and magnon speeds that we would give as values by a median 3%, and one in ten by over 14%, and it reversed the order's stability against small turns in 9 of the metals.", "The remaining notes are on the crystal's structure and ground state.", "The magnetic order is undecided, since the lowest states are too close to rank with confidence.", "The ground state's Fermi level lies about 0.2 eV below a gap of about 7.5 eV, with 1 hole between them for every 15 atoms. The crystal's carriers and moments are those of holes in its anions' p bands. A functional without exact exchange spreads such holes too far, and so can a hybrid on the same symmetric structure. A real crystal would probably trap them, on single anions or in bonds between two, and not be a magnetic metal."]}, "run_times": {"this_property": ["r²SCAN single point (15 atoms, 100 k-points, spin-polarised, light settings): 9 s on 4 vCPUs (Intel Xeon).", "r²SCAN single point with exchange couplings (15 atoms, 486 k-points, spin-polarised): 3.4 min on 8 vCPUs (Intel Xeon).", "UppASD, classical Heisenberg Monte Carlo temperature scan with the model's ground state and spin waves (3 spins and 1,425 couplings per cell, supercells of some thousands of spins): 6.5 min on 2 vCPUs (AMD EPYC).", "Together these used 41 vCPU-minutes."]}}